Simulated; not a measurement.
{"formula": "CdAlBiTe", "space_group": "R3m", "property": "refractive index and optical absorption", "method": {"name": "r²SCAN+rVV10 by independent particles, moved to HSE06's gap, without excitons, local fields, phonons or spin–orbit coupling", "program": "dft", "known_error": "In our test on PbTe, whose gap spin–orbit coupling nearly closes, this method falsely made it a solar cell of 28% efficiency."}, "notes": ["If p, d or f levels of Bi and Te form a band edge, spin–orbit coupling mixes them, which can shrink the spread between polarisations.", "The onsets share the error of HSE06's gap. In our tests on 56 compounds of Tl, Pb or Bi, HSE06 without spin–orbit coupling missed the measured gap by 0.5 eV on average, and was usually too wide.", "The remaining notes are on the crystal's structure and ground state.", "Without spin–orbit coupling, the gap in r²SCAN+rVV10 of a compound of Pb, Bi or Po can be far wider than the real one, as it is in PbTe and Bi₂Te₃.", "With spin–orbit coupling a gap in r²SCAN+rVV10 is usually too narrow, so it needn't be nearer the real one than the gap without."], "caution": "Some of these results are doubtful; see the notes after them.", "structure": {"cell": {"a": 4.522, "c": 22.387}, "sites": [["Cd", "3a", 0, 0, 0], ["Al", "3a", 0, 0, 0.4989], ["Bi", "3a", 0, 0, 0.1271], ["Te", "3a", 0, 0, 0.6175]], "relaxed_in": "r²SCAN+rVV10", "starting_structure": "a calculated one, made by putting other elements into a structure from the Materials Project or the Crystallography Open Database and relaxing it with the learned potential PET-OMat"}, "values": {"refractive_index_at_long_wavelengths": 3.32, "electronic_permittivity": 11.0, "refractive_index_at_589_nm": 3.79, "refractive_index_at_589_nm_by_polarisation": {"across c": 3.67, "along c": 4.05}, "birefringence_at_long_wavelengths": 0.111, "birefringence_at_589_nm": 0.38, "abbe_number": null, "onset_of_direct_absorption_at_1_per_μm_eV": 0.75, "onset_above_band_gap_eV": 0.1, "onset_of_direct_absorption_at_10_per_μm_eV": 2.11, "direct_absorption_at_589_nm_per_μm": 9.9, "efficiency_of_an_ideal_solar_cell_0.5_μm_thick_by_direct_absorption_percent": 19.4}, "ground_state": {"method": "r²SCAN+rVV10", "program": "dft", "energy_above_hull_meV_per_atom": 13, "magnetic_order": "none"}, "notes_on_the_results": {"notes": ["Spin–orbit coupling takes much of HSE06's gap, so this spectrum, which lacks it, may be far from the real one.", "Every transition is moved up by 0.21 eV, which makes the least direct gap 0.65 eV, as in HSE06. That is also its band gap.", "The transition across r²SCAN+rVV10's least direct gap, at Γ, is allowed: its Kane energy 2|p|²/m is 11 eV, as a mean over polarisations (17 across c and 0.00 along c). That is summed over the 2 transitions within about 0.03 eV of the lowest.", "Some polarisation reaches 1 per μm at 0.70 eV, and at 1.04 eV all of them do, a spread of 0.34 eV. By axis, it is first reached at 0.70 eV across c and 1.04 eV along c.", "Up to 8 eV, the mean ε₂, smoothed, has a peak of 15 at 3.9 eV.", "Light of 589 nm lies above the direct gap, so the index there is the real part of a complex one, which we haven't tested and which can change fast with the wavelength. The mean index rises by 0.2664 from 656 to 486 nm, for an Abbe number of 10.5, which doesn't count, since the crystal absorbs at or near those wavelengths.", "Sunlight (AM1.5G) offers 61.1 mA/cm² above the band gap of 0.65 eV, of which a film 500 nm thick on a mirror, with no reflection at its front, absorbs 56.5. With only the radiative loss of a perfect absorber with that gap, a film's efficiency would be 19.4%.", "Spin–orbit coupling, which is left out, narrows the least direct gap by 0.56 eV, and may move the onsets by as much. The absorption at 589 nm could then be much stronger. A solar cell's efficiency could be far from this one.", "Spin–orbit coupling may invert these bands, which would make this spectrum's edge false."]}, "run_times": {"this_property": ["HSE06 single point (4 atoms, 108 k-points): 15 s on 16 vCPUs (AMD EPYC).", "r²SCAN+rVV10 single point with independent-particle optics, 2 runs (4 atoms, 256 k-points): 31 s (1 k-point for the optics, 7 empty bands) and 13 min (24 empty bands) on 4 vCPUs (Intel Xeon).", "Together these used 58 vCPU-minutes."]}}